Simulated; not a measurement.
{"formula": "Pd4Cu3Sb", "space_group": "Pmma", "property": "Bader charges", "method": {"name": "r²SCAN, with Bader's analysis of the density", "program": "our DFT code", "known_error": "In our tests on over 100 crystals, our DFT code's and VASP's mean charges of an element differed by 0.01 e in the median, and by about 0.3 e at most, in perchlorates, where our DFT code's match a calculation with all the electrons."}, "notes": ["A Bader charge is not an oxidation state: in a salt it's usually smaller, and in an alloy it also counts how the atoms share the space.", "Our own script averages the atoms' charges, and gives any maximum of the density on a bond between two like atoms of a non-metal or metalloid to those atoms.", "Electrons between the atoms, as in an electride, count as an atom's unless the density has a maximum there.", "The values leave out spin–orbit coupling."], "structure": {"cell": {"a": 8.936, "b": 5.654, "c": 4.546}, "sites": [["Pd", "4g", 0, 0.2438, 0], ["Pd", "4k", 0.25, 0.2458, 0.4037], ["Cu", "2c", 0, 0, 0.5], ["Cu", "2e", 0.25, 0, 0.9008], ["Cu", "2f", 0.25, 0.5, 0.9117], ["Sb", "2d", 0, 0.5, 0.5]], "relaxed_in": "r²SCAN", "starting_structure": "a calculated one from the Alexandria database"}, "values": {"mean_charges_e": {"Pd": -0.32, "Cu": 0.22, "Sb": 0.6}, "mean_basin_volumes_Å3": {"Pd": 16.0, "Cu": 11.5, "Sb": 16.3}}, "ground_state": {"method": "r²SCAN", "program": "our DFT code", "energy_above_hull_meV_per_atom": 23, "magnetic_order": "none"}, "run_times": {"this_property": ["Our DFT code, r²SCAN single point with Bader charges (16 atoms, 384 k-points): 22 s on 16 vCPUs (AMD EPYC)."]}}